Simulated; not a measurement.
{"formula": "Y3Pt4Ge6", "space_group": "P2_1/m", "property": "vacancy", "of": {"defect": "Ge vacancy", "site": ["Ge", "2e", 0.3767, 0.25, 0.4988], "charge": 0}, "method": {"name": "r²SCAN supercell, relaxed in a fixed cell", "program": "dft", "known_error": "In 25 pure metals the vacancy's energy was 0.3 eV from the measured one on average and up to 1.1 eV off; no alloy or metallic compound was checked, and of magnetic compounds only two oxides, whose O vacancies were 0.3 and 0.9 eV too high."}, "notes": ["It is in a supercell of 78 atoms that repeats every 9.7 Å.", "In the compound the chemical potential of Ge is at most its element's, and wherever it is lower, the vacancy costs less by as much.", "An element's sites are numbered in the order in which the structure lists them.", "The values leave out spin–orbit coupling."], "structure": {"cell": {"a": 8.725, "b": 4.323, "c": 13.298, "beta": 99.53}, "sites": [["Y", "2e", 0.066, 0.25, 0.3136], ["Y", "2e", 0.5895, 0.25, 0.3114], ["Y", "2e", 0.7657, 0.25, 0.0621], ["Pt", "2e", 0.1508, 0.25, 0.5901], ["Pt", "2e", 0.4684, 0.25, 0.8753], ["Pt", "2e", 0.6459, 0.25, 0.5987], ["Pt", "2e", 0.9681, 0.25, 0.8747], ["Ge", "2e", 0.1188, 0.25, 0.0655], ["Ge", "2e", 0.1939, 0.25, 0.7772], ["Ge", "2e", 0.3767, 0.25, 0.4988], ["Ge", "2e", 0.4139, 0.25, 0.0658], ["Ge", "2e", 0.6948, 0.25, 0.782], ["Ge", "2e", 0.8736, 0.25, 0.5059]], "relaxed_in": "r²SCAN", "starting_structure": "a calculated one from the Materials Project"}, "values": {"formation_energy_with_its_atom_put_in_its_element_eV": 0.58, "the_same_with_no_atom_moved_eV": 1.0, "element_as": "Ge (space group Fd-3m)", "change_of_net_moment_muB": 0.0}, "ground_state": {"method": "r²SCAN", "program": "dft", "energy_above_hull_meV_per_atom": 0, "magnetic_order": "none"}, "notes_on_the_results": {"notes": ["Of the sites that DFT relaxed, the cheapest is Ge3.", "Relaxing moves the nearest atoms: 4 Pt by 0.02 to 0.21 Å outwards.", "The vacancy is set against the supercell relaxed without it, which lies 0.10 eV under the undistorted crystal. A learned potential (PET-OMat) gave DFT its first guesses. It also pushed the atoms around this vacancy to look for other minima, and the lowest that it reached in that way led DFT to a higher form. From the undistorted crystal, DFT reached the same energy. Also relaxed: Ge3 from a pushed guess, 0.15 eV higher (its largest move is Pt's 1.58 Å and its shortest new contact is Pt–Pt at 2.79 Å); Ge6 from its first guess, 0.18 eV higher (its largest move is Ge's 0.29 Å); Ge1, 0.47 eV higher (its largest move is Ge's 0.48 Å and its shortest new contact is Ge–Ge at 2.73 Å); Ge4, 0.56 eV higher; Ge6 from a pushed guess, 0.73 eV higher; Ge5, 0.83 eV higher. Part of that comparison is only on the relaxation's coarser k-points. A further site was relaxed only with that potential, which can't rule out Ge2."]}, "run_times": {"this_property": ["The learned potential PET-OMat, relaxations of a supercell with a vacancy (77 atoms, 6 defect positions): 1.9 min on 16 vCPUs (AMD EPYC).", "r²SCAN relaxation in a fixed cell, 12 runs (12 k-points): from 2.1 min (78 atoms, 5 steps) to 7.5 min (77 atoms, 8 steps) on 16 vCPUs (Intel Xeon), summing to 50 min.", "r²SCAN single point, 31 runs: from 56 s (77 atoms, 12 k-points) to 9.5 min (78 atoms, 120 k-points) on 16 vCPUs (Intel Xeon), summing to 1.7 h.", "r²SCAN single point (26 atoms, 36 k-points): 30 s on 4 vCPUs (Intel Xeon).", "Together these used 41 vCPU-hours.", "Its runs, timed or not, include those on the perfect crystal, but not any shared ones behind its element's energy."]}}